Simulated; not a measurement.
{"step": "AlH(CH3)2* → AlH(CH3)* + CH3*", "covered_by": "(Cp)*, 6 in the cell, or 3.7 a nm²", "abbreviations": {"Cp": "cyclopentadienyl, C5H5"}, "face": "NiAl(110)", "about": "Part of a network of reactions for the thermal atomic layer deposition of NiAl on itself. The slab was cut from the crystal at rev-vdW-DF2's lattice (a = 2.881 Å), and is 6.2 Å thick, with its lowest 50% of atoms held and Al and Ni outermost. In rev-vdW-DF2 it had the lowest surface energy of 8 endings of 5 low-index faces that aren't polar, each in its smallest cell, at chemical potentials midway between those of the film's equilibria with its two neighbouring solids. In rev-vdW-DF2's tests of this slab with Cl, CO and an adatom, a finer k-mesh than the energies' moved an energy of adsorption by up to 0.02 eV (1.2%), a wider cell (where the site was the same) by 0.01 eV (1.1%), and more held layers by 0.04 eV (2.9%), where the percentages are of those energies' mean size.", "method": "Plane-wave PAW DFT in our DFT code. rev-vdW-DF2 made the structures and vibrations, from starts that learned potentials proposed, and r²SCAN+rVV10, optB88-vdW and RPBE are single points on those structures. optB88-vdW is close kin to rev-vdW-DF2, so their agreement shows little. RPBE has no dispersion, so it binds large fragments too weakly, to the slab and to each other. A star marks what is adsorbed. Energies are electronic, with no zero-point energy unless they say so. PET-MAD ran with D3 dispersion. The slab is Al56Ni56, with its lowest 56 atoms held, in a cell of 1.64 nm² by 25 Å, with a dipole correction. Its k-mesh is 2×2 shifted for structures and 3×3 for energies, which are extrapolated from a Gaussian smearing of 0.2 eV. Each energy had a search for lower electronic states. rev-vdW-DF2's also tested for a magnet, and the other methods have spin only where it found one. In a bond or a structure the slab's atoms are marked (s) and the layer's (l), and z is from the slab's highest atom under the layer alone. Atoms count as bonded within 1.22 times the sum of their covalent radii plus 0.1 Å, and hollows of different stacking aren't told apart. Wavenumbers are with the slab held still, so by the reduced mass the stretch of a bond to one of its atoms is too low, by up to about half where that atom is much the lighter. The layer is held still too, so the stretch of a heavy atom's bond to one of its light atoms can be several times too low. The layer's copies are spectators, and whatever the equation names is added to them. Every structure has that same count, which stay whole on the slab but are arranged anew, and its energy is taken against the layer alone, as its own search arranged it, which needn't be the lowest way. What is added can squeeze the spectators into the rest of a small cell, which can cost more than on a wide face at this coverage. Only a metal atom that is added, bare or in a complex, may bond to spectators, and not if one of its ligands is their like. Any other bond to one counts as another species, and so as another step. Whether such a layer would form, or last at a process's temperature, isn't tested here. Each reactant and product is at its lowest found, in a cell of its own with the whole layer. But AlH(CH3)2* was sought by landing the free molecule, so a lower form may lie behind a barrier. A path may pass through such a form, and the values still count from the given one.", "the_layer_alone_in_rev-vdW-DF2": {"copies_by_their_bonds": {"C to 1 Al (×2); C to 1 Ni": 3, "C to 1 Al; C to 1 Ni": 2, "C to 1 Al (×2); C to 1 Al and 1 Ni": 1}}, "search": "The learned potential PET-MAD began 18 scans and 40 guesses with the bonds half made, tried tops in 64 further arrangements of the spectators, and refined the lowest. Another search began from a low pose of AlH(CH3)2* that DFT had relaxed, and DFT also tried pulling that apart. DFT tried only the lowest few paths, and a lower one may exist. Moves between sites, of the spectators too, are taken to be faster than the step.", "known_errors": ["Against 15 barriers of small molecules on Ru, Rh, Ir and NiAl, derived from measurements (three are those of functionals that match molecular beams, one of them RPBE), the mean absolute error was 0.41 eV (46% of the mean size) in rev-vdW-DF2, 0.50 (55%) in r²SCAN+rVV10, 0.35 (39%) in optB88-vdW and 0.16 (18%) in RPBE. On average rev-vdW-DF2 put the 7 from the gas 0.56 eV (77%) too low, the 5 splittings on the surface 0.29 eV (31%) too low and the 3 recombinations 0.28 eV (22%) too high. In rev-vdW-DF2, 29 differences between them of over 0.2 eV (0.87 on average) were 58% off, and 86% had the right sign. So rev-vdW-DF2 missed our pass mark (0.2 eV and 25%, with differences under 50% off and 85% right in sign). RPBE met it. Trends between faces are barely tested. No measured case had a halogen, a precursor or a large ligand, or was on Mo or a silicide.", "In all 26 whole reactions that were checked against tabulated enthalpies (of metal halides, carbonyls and RuO₄), all four methods put the way from the gaseous precursor to the film too far uphill, by a mean 1.6 to 1.9 eV a molecule (47% to 57% of the mean size). Their spread doesn't show this error, and how it's shared among the steps is unknown.", "That check is of clean faces. Among spectators only two values were checked, water's binding among O on Ru and CO's barrier to burning among O on Rh (with 0.44 of a layer, against the measured 0.5), and the mean absolute error was 0.18 eV (20% of the mean size) in rev-vdW-DF2, 0.33 (37%) in r²SCAN+rVV10, 0.18 (21%) in optB88-vdW and 0.27 (30%) in RPBE. These are too few for a pass.", "A lower arrangement may exist. A fragment that is no step's reactant has seldom had such a start.", "Of 161 random states and tops on covered faces, a search twice as long from another seed found one lower by over 0.1 eV for 29 (18%), by 1.12 eV at most, and only a higher one for 25. It found one for 1 of the 2 that had none.", "In 14 random cases with no spin in the narrower cells, VASP's r²SCAN+rVV10 gave the saddles' heights over their two ends within 0.008 eV of this program's on average (1.0% of their mean size), and 0.04 eV at worst."], "outcome": "The top is a saddle that was converged on DFT's forces, with a negative curvature along its mode. DFT relaxations from its two sides gave the structures before and after it. Those could stop at 0.05 eV/Å, so either may be a shelf and no true minimum.", "top_above_the_reactants_eV": {"covered": {"rev-vdW-DF2": 0.55, "r²SCAN+rVV10": 0.37, "optB88-vdW": 0.69, "RPBE": 1.03, "range": "0.66 eV, 100% of their mean size (0.32 eV without RPBE)"}, "clean": {"rev-vdW-DF2": 0.39, "r²SCAN+rVV10": 0.31, "optB88-vdW": 0.43, "RPBE": 0.53}}, "top_above_the_free_molecule_eV": {"covered": {"rev-vdW-DF2": -0.76, "r²SCAN+rVV10": -1.12, "optB88-vdW": -0.65, "RPBE": 0.76, "range": "1.88 eV, 229% of their mean size (0.47 eV without RPBE)", "signs": "differ, but only by RPBE's"}, "clean": {"rev-vdW-DF2": -1.4, "r²SCAN+rVV10": -1.78, "optB88-vdW": -1.29, "RPBE": -0.54}}, "top_above_the_products_eV": {"covered": {"rev-vdW-DF2": 0.24, "r²SCAN+rVV10": 0.07, "optB88-vdW": 0.38, "RPBE": 0.48, "range": "0.41 eV, 140% of their mean size (0.31 eV without RPBE)"}, "clean": {"rev-vdW-DF2": 0.11, "r²SCAN+rVV10": 0.2, "optB88-vdW": 0.04, "RPBE": 0.13}}, "reaction_energy_eV": {"covered": {"rev-vdW-DF2": 0.31, "r²SCAN+rVV10": 0.3, "optB88-vdW": 0.31, "RPBE": 0.55, "range": "0.25 eV, 68% of their mean size (0.01 eV without RPBE)", "signs": "agree"}, "clean": {"rev-vdW-DF2": 0.28, "r²SCAN+rVV10": 0.11, "optB88-vdW": 0.39, "RPBE": 0.39}}, "rise_of_the_top_from_the_clean_face_eV": {"rev-vdW-DF2": 0.64, "r²SCAN+rVV10": 0.65, "optB88-vdW": 0.64, "RPBE": 1.3, "range": "0.66 eV, 82% of their mean size (0.01 eV without RPBE)", "signs": "agree"}, "rates": {"about": "By transition-state theory, at kT/h over the highest in free energy of the top and the two sides, with no tunnelling, diffusion or count of equivalent paths. Where two fragments meet, a constant is per site, and is to be multiplied by both coverages. The adsorbate's atoms vibrate harmonically on a rigid slab, with imaginary modes and those under 50 cm⁻¹ raised to that, which understates the entropy of what is loosely bound. They leave out the layer's own vibrations and the entropy of its arrangements.", "°C": [200, 300, 400], "forward": {"rev-vdW-DF2_zero_point_change_to_the_top_eV": 0.0, "rev-vdW-DF2_prefactor_over_the_top_at_300_°C_per_s": "1.3e+12", "log10_rate_constant_per_s": {"rev-vdW-DF2": [6.3, 7.3, 8.1], "r²SCAN+rVV10": [8.2, 8.9, 9.4], "optB88-vdW": [4.8, 6.1, 7.0], "RPBE": [1.2, 3.1, 4.4], "range": [7.0, 5.8, 5.0], "range_without_RPBE": [3.4, 2.8, 2.4]}}, "backward": {"rev-vdW-DF2_zero_point_change_to_the_top_eV": 0.03, "rev-vdW-DF2_prefactor_over_the_top_at_300_°C_per_s": "2.9e+11", "log10_rate_constant_per_s": {"rev-vdW-DF2": [8.6, 9.1, 9.4], "r²SCAN+rVV10": [10.5, 10.6, 10.7], "optB88-vdW": [7.1, 7.9, 8.4], "RPBE": [6.0, 6.9, 7.6], "range": [4.5, 3.7, 3.1], "range_without_RPBE": [3.4, 2.7, 2.3]}}, "from_the_gas": {"about": "Of an ideal gas that is trapped at every collision, and then either leaves or takes this step, on 15 sites a nm². It assumes a free way to where the path begins, which may be a ready hole in the layer, so the real chance may be orders of magnitude lower.", "collisions_per_site_and_s_at_10_Pa": [11000.0, 9600.0, 8900.0], "log10_chance_per_collision_if_the_way_in_is_free": {"rev-vdW-DF2": [-0.2, -1.1, -1.8], "r²SCAN+rVV10": [0.0, 0.0, -0.1], "optB88-vdW": [-1.0, -2.0, -2.6], "RPBE": [-16.0, -14.4, -13.2], "range": [16.0, 14.4, 13.1], "range_without_RPBE": [1.0, 2.0, 2.5]}}}, "in_rev-vdW-DF2": {"apart": {"AlH(CH3)2*": "Al to 2 Al and 2 Ni; H to 1 Ni", "AlH(CH3)*": "Al to 2 Al and 1 Ni; H to 1 Al", "CH3*": "C to 1 Al"}, "along_the_path": {"before": {"eV_against_the_top_on_the_structures_mesh": -0.28, "parting_Al1–C2_Å": 2.12, "bonded": "Al to 2 Al and 2 Ni; C to 1 Al; H to 1 Ni"}, "top": {"eV_against_the_top_on_the_structures_mesh": 0.0, "parting_Al1–C2_Å": 2.76, "bonded": "Al to 2 Al and 2 Ni; C to 1 Al; H to 1 Ni"}, "after": {"eV_against_the_top_on_the_structures_mesh": -0.31, "parting_Al1–C2_Å": 3.53, "bonded": "Al to 2 Al and 2 Ni; C to 1 Al and 1 Ni; H to 1 Ni; Al to a spectator's C"}}, "at_the_top": {"bonds_to_the_slab_Å": {"Al1–Ni(s)": [2.35, 2.48], "Al1–Al(s)": [2.78, 2.79], "C2–Al(s)": [2.09], "H10–Ni(s)": [1.57]}, "own_bonds_Å": {"Al1–C6": 1.98, "Al1–H10": 1.82}, "bader_charge_e": -0.05, "bader_charges_e": {"Al1": 1.87, "C2": -0.69, "C6": -0.67}, "work_function_eV": {"the_layer_alone": 3.99, "with_it": 3.94}, "wavenumbers_cm-1": "68i 125 156 179 209 241 264 301 402 411 452 520 611 615 652 708 1024 1158 1180 1367 1382 1408 1425 1577 2837 2934 2939 3009 3019 3027", "to_the_nearest_spectators_Å": ["H5–H(l) 1.77", "H10–H(l) 2.01", "H5–H(l) 2.31"], "structure_Å": "Al1 0.00 0.00 1.74; C2 1.29 -2.43 1.94; H3 1.98 -2.07 2.72; H4 0.28 -2.50 2.37; H5 1.57 -3.49 1.76; C6 -0.37 -0.47 3.63; H7 -1.01 0.26 4.15; H8 0.57 -0.56 4.21; H9 -0.87 -1.45 3.68; H10 1.48 1.03 1.44; Al(s) 1.45 -1.63 0.02; Al(s) -0.99 1.76 -0.18; Ni(s) -0.96 -0.70 -0.29; Ni(s) 1.39 0.88 -0.12; H(l) 2.82 -4.59 2.36; H(l) 2.97 0.11 2.43; H(l) -0.28 -4.78 2.24"}}, "notes": ["Some of the clean face's values are from a cell of another width."], "doubts": ["The barrier to getting through the layer from the gas has no estimate here, and may be what limits this step."], "run_times": ["a search for a fragment's layers with the learned potential PET-MAD (212 atoms): 7,617 s on 16 vCPUs (AMD EPYC).", "anneals by molecular dynamics, and relaxations with a learned potential, and not DFT (172 atoms): 111 s on one shared H100.", "relaxations with a learned potential, and not DFT (172 atoms): 2 s on one shared H100.", "rev-vdW-DF2 relaxation of a slab in our DFT code, 4 runs (172 atoms): 369 to 647 s each on 16 vCPUs (AMD EPYC).", "rev-vdW-DF2 single point on a slab in our DFT code, with a search for lower electronic states, 3 runs (172 to 182 atoms): 143 to 2,574 s each on 16 vCPUs (AMD EPYC, Intel Xeon).", "a search for a fragment's poses with the learned potential PET-MAD (122 atoms): 1,419 s on 16 vCPUs (AMD EPYC).", "a search for a step's saddles with the learned potential PET-MAD, 3 runs (122 to 182 atoms): 935 to 4,087 s each on 16 vCPUs (AMD EPYC).", "a search for a fragment's poses among spectators with the learned potential PET-MAD (182 atoms): 2,811 s on 16 vCPUs (AMD EPYC).", "rev-vdW-DF2 search for a saddle and its ends in our DFT code, with the learned potential PET-MAD choosing the steps, 3 runs (182 atoms): 2,777 to 3,608 s each on 16 vCPUs (AMD EPYC, Intel Xeon).", "r²SCAN+rVV10 single point on a slab in our DFT code, with a search for lower electronic states, 2 runs (172 to 182 atoms): 277 to 606 s each on 16 vCPUs (AMD EPYC, Intel Xeon).", "optB88-vdW single point on a slab in our DFT code, with a search for lower electronic states, 2 runs (172 to 182 atoms): 95 to 98 s each on 16 vCPUs (AMD EPYC).", "RPBE single point on a slab in our DFT code, with a search for lower electronic states, 2 runs (172 to 182 atoms): 63 to 80 s each on 16 vCPUs (AMD EPYC).", "rev-vdW-DF2 force constants of an adsorbate by finite differences in our DFT code, 2 runs (182 atoms): 821 to 1,817 s each on 16 vCPUs (AMD EPYC, Intel Xeon)."]}